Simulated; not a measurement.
{"formula": "Mg3Ga2Cr12Se24", "space_group": "I-4m2", "property": "refractive index and optical absorption", "method": {"name": "r²SCAN by independent particles, moved to HSE06's gap, without excitons, local fields, phonons or spin–orbit coupling", "program": "dft", "known_error": "We have no test on magnets, and in our tests on 54 other crystals with direct gaps over 1.2 eV, it missed the refractive index measured below the gap by 3% on average."}, "notes": ["In a magnet one shift for all transitions is crude, and those within an ion's own shell, which colour many such crystals, are missing.", "HSE06 can open a false gap in a magnetic chalcogenide, pnictide or intermetallic compound of V, Cr, Fe, Co or Ni that is really a metal, or make a real gap far too wide: in one of our tests three times the measured one.", "The onsets share the error of HSE06's gap. In our tests on 44 magnetic insulators of 3d metals, HSE06 missed the measured gap, mostly an edge of absorption, by 0.7 eV on average, and was usually too wide.", "Coordinates of k are in the reciprocal axes of the conventional cell.", "The remaining notes are on the crystal's structure and ground state.", "r²SCAN can choose the wrong magnetic order, or give one to a crystal that really has none."], "caution": "The crystal's structure or ground state is in some doubt; see the notes after the results.", "values": {"refractive_index_at_long_wavelengths": 3.01, "electronic_permittivity": 9.04, "refractive_index_at_589_nm": 3.57, "refractive_index_at_589_nm_by_polarisation": {"across c": 3.55, "along c": 3.62}, "birefringence_at_long_wavelengths": 0.01, "birefringence_at_589_nm": 0.077, "abbe_number": null, "onset_of_direct_absorption_at_1_per_μm_eV": 1.41, "onset_above_band_gap_eV": 0.32, "onset_of_direct_absorption_at_10_per_μm_eV": 2.02, "direct_absorption_at_589_nm_per_μm": 12, "efficiency_of_an_ideal_solar_cell_0.5_μm_thick_by_direct_absorption_percent": 23.7}, "structure": {"cell": {"a": 7.51, "c": 31.829}, "sites": [["Mg", "2a", 0, 0, 0], ["Mg", "4f", 0, 0.5, 0.084], ["Ga", "4e", 0, 0, 0.3301], ["Cr", "8i", 0.2353, 0, 0.7919], ["Cr", "8i", 0.248, 0, 0.1287], ["Cr", "8i", 0.2483, 0, 0.4574], ["Se", "8i", 0.2239, 0, 0.8703], ["Se", "8i", 0.2278, 0, 0.5372], ["Se", "8i", 0.2325, 0, 0.2068], ["Se", "8i", 0.265, 0, 0.376], ["Se", "8i", 0.2704, 0, 0.7115], ["Se", "8i", 0.2747, 0, 0.0476]], "relaxed_in": "r²SCAN", "starting_structure": "a guess, made by putting other elements into another crystal's structure, and relaxing or resizing it with learned potentials"}, "ground_state": {"method": "r²SCAN", "program": "dft", "energy_above_hull_meV_per_atom": 2, "magnetic_order": "ferromagnetic"}, "notes_on_the_results": {"notes": ["Every transition is moved up by 0.47 eV, which makes the least direct gap 1.21 eV, as in HSE06. The band gap in HSE06 is 1.09 eV, and without phonons nothing is absorbed between the two. The calculated cell is nearly 3 copies of a smaller one, whose bands it folds together, so the least direct gap here may be an indirect gap of that smaller cell.", "The transition across r²SCAN's least direct gap, at the zone-boundary point k = (0, 0, 1) in this cell's folded zone, is weak: its Kane energy 2|p|²/m is 0.03 eV, as a mean over polarisations (0.05 across c and 0.00 along c). That is summed over the 2 transitions within about 0.03 eV of the lowest. The first transition at that point whose mean Kane energy is 1 eV or more lies 1.27 eV higher.", "Some polarisation reaches 1 per μm at 1.39 eV, and at 1.50 eV all of them do, a spread of 0.10 eV. By axis, it is first reached at 1.39 eV across c and 1.50 eV along c.", "Up to 8 eV, the mean ε₂, smoothed by 0.1 eV, has peaks of 8.8 at 3.8 eV and 9.3 at 4.7 eV.", "Light of 589 nm lies above the direct gap, so the index there is the real part of a complex one, which we haven't tested and which can change fast with the wavelength. The mean index doesn't rise from 656 nm to 486, where it is 3.52 and 3.47, so it has no Abbe number.", "Sunlight (AM1.5G) offers 44.3 mA/cm² above the band gap of 1.09 eV, of which a film 500 nm thick on a mirror, with no reflection at its front, absorbs 32.5 by direct transitions. With only the radiative loss of a perfect absorber with that gap, a film's efficiency would be 23.7%.", "The remaining notes are on the crystal's structure and ground state.", "The gap depends on the magnetic order: on the k-points of the final runs in r²SCAN, an order with opposed spins at +1.6 meV per Cr has a gap about 0.3 eV wider than the given order's.", "Without a U, the gap in r²SCAN of a compound with moments on an open d shell can be several times too narrow."]}, "run_times": {"this_property": ["HSE06 single point with band energies, 2 runs (41 atoms, 9 k-points, spin-polarised): 2.0 min (bands at 2 k-points) and 3.4 min (bands at 3 k-points) on 32 vCPUs (Intel Xeon).", "PBEsol+U single point, 6 runs (41 atoms, 9 k-points, spin-polarised): 63 s to 2.8 min each on 4 vCPUs (Intel Xeon), summing to 12 min.", "PBEsol+U search for the lowest filling of the orbitals (41 atoms, 9 k-points, spin-polarised, light settings): 3.1 min on 4 vCPUs (Intel Xeon).", "r²SCAN single point with independent-particle optics (41 atoms, 72 k-points, 550 bands, k·p interpolation between the k-points, spin-polarised): 7.0 min on 16 vCPUs (Intel Xeon).", "r²SCAN single point with independent-particle optics (41 atoms, 72 k-points, 1 k-point for the optics, 118 empty bands, spin-polarised): 6.4 min on 16 vCPUs (Intel Xeon).", "Together these used 7.4 vCPU-hours."]}}